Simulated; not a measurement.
{"material": "amorphous SiO₂/largely crystalline HfO₂ with an oxide layer of Mo, at 3.6×10¹⁴ cations/cm²", "family": "thinner and thicker dipole layers between amorphous silica and largely crystalline hafnia", "design": {"dopant": "Mo", "codopant": null, "share": 50, "cations": 4}, "added_cations_1e14_per_cm2": {"Mo": 3.63}, "method": "Learned potentials made this structure. NEP89 quenched the two films, and PET-MAD relaxed them, and then, with every mass set to 25 u, melted the middle of the stack at 5000 K, held it at 3200 K for 4.5 ps, cooled it to 1400 K in 9 ps and then to 100 K, and relaxed it. r²SCAN at 500 eV (PAW, Γ point, dipole correction) then relaxed it for up to 12 steps, towards 0.12 eV/Å. Atoms tagged 0 stayed where the potentials put them, and those tagged 2 moved as one body. The undoped stacks' and crystalline oxides' values were calculated beforehand in the DFT code, with the same PAW files. A threshold shift is the vacuum step of a blank, which is the same stack with a layer of HfO₂, less this stack's. The blank's layer has as many cations as this one. What HSE06 adds to the blank is taken from a blank with eight. No cell was tested for whether bonds still join the silica to the hafnia.", "check_against_measurements": "At this dose the method failed its check. With La, Al and Y, mean shifts from the blank were 0.165 V off, where predicting no shift gives 0.166, though the three came out in the measured order. From the stack with no layer, which wasn't the check's zero, they were 0.05 V off. The measured values were interpolated or scaled from other doses, and the other elements and quantities are unchecked at this one. No measured shift was compared for Mo.", "limits": "There is no silicon channel, gate metal or fixed charge, and the layer was put at the interface by hand. The potentials have no explicit long-range electrostatics. PET-MAD's energies favour large dipoles more than r²SCAN's do, so it probably exaggerates differences between layers. The slab's free faces can set its gap. The melt's height is fixed by an assumed volume for each oxide, which the added thickness mostly repeats.", "note": "This is one small glass. Its step scatters from glass to glass by 0.6 to 1.2 V, depending on the layer, so only the mean of many is a prediction. A state's shares are as the DFT code divides it among the atoms, and another division would give other shares.", "zero_of_the_shifts": "The blank only adds HfO₂ to HfO₂, which should shift nothing, yet its vacuum step lies 0.21 ± 0.05 V from that of the stack with no layer, for an unknown cause. So the zero of these shifts is unsure by about that much, and those from the blank were mostly more negative than the measured ones. This layer's mean shift is negative from the blank and positive from the stack with no layer, so the calculation doesn't show which way it moves a threshold.", "r2SCAN": {"vacuum_step_hafnia_less_silica_eV": -1.121, "slab_gap_eV": 2.479, "highest_filled_state_shares": {"Si": 0.0, "O": 0.94, "Hf": 0.06, "Mo": 0.0}, "lowest_empty_state_shares": {"Si": 0.0, "O": 0.36, "Hf": 0.06, "Mo": 0.58}, "threshold_shift_V": 0.19, "largest_force_left_eV_per_angstrom": 0.106, "dopants": {"Mo": {"effective_coordination_number": 4.26, "oxygen_bond_angstrom": 1.814, "share_of_its_oxygens_on_Si": 0.11, "share_of_its_oxygens_on_Hf": 0.79}}, "Si_O_Si_bridges": 46, "oxygens_on_one_Si": 4, "O_O_bonds": 0}, "structure_from_the_learned_potentials": {"cell_angstrom": [10.5, 10.5, 28.0], "elements": "Si O Si O O Si Si O Si O O O O Si O Si O O O O Si O Si O O Si Si Si O O O O Si O O Si O O O Si O O O Si O Si O O O O O O O Si Si O O O O O O O Si Si Si O Si O O Si O O O Hf O O O Hf Hf O Hf O O O O O O O O O O Hf O O O Hf O O O Hf O O O O O Hf O O O Hf O Hf O Hf Hf O Hf O O O O O Hf Hf O Hf Hf O O O Hf O Hf Hf O O Hf O O O Hf O Hf Hf O O O O Mo O O Mo O Mo O O O Mo O O", "tags": "0000110001101111111110100001111010101101010011010100110011100000000011001221112122121221222111111121221122212212212212111222111122122112212221111111111111111111", "positions_angstrom": [[4.75, 7.036, 8.367], [2.42, 5.132, 5.621], [0.911, 1.338, 5.886], [9.968, 1.146, 5.117], [8.297, 9.998, 11.033], [7.406, 5.683, 9.039], [4.015, 5.354, 5.999], [6.361, 6.863, 8.577], [9.177, 10.267, 5.55], [10.113, 8.396, 9.346], [5.87, 0.459, 11.505], [8.077, 5.046, 7.72], [3.851, 4.644, 12.024], [4.411, 0.672, 10.826], [6.905, 4.391, 9.943], [0.771, 7.873, 12.345], [2.268, 3.914, 10.265], [0.027, 6.565, 11.703], [4.569, 0.89, 9.221], [2.112, 8.741, 9.236], [1.399, 4.649, 9.122], [4.184, 5.686, 7.608], [3.073, 8.4, 10.496], [8.884, 2.545, 7.832], [4.571, 6.675, 5.211], [6.017, 2.934, 5.974], [1.333, 4.062, 6.215], [7.332, 0.802, 10.891], [2.31, 7.734, 11.767], [8.873, 4.534, 11.795], [3.627, 9.799, 11.079], [9.097, 10.41, 7.19], [5.071, 5.128, 12.95], [2.568, 8.235, 5.23], [3.687, 1.982, 11.432], [8.727, 3.839, 6.859], [0.166, 9.263, 11.698], [7.168, 1.103, 9.309], [7.56, 3.459, 5.77], [9.635, 5.566, 10.82], [10.188, 4.301, 6.222], [8.107, 8.12, 15.163], [1.618, 2.688, 5.38], [0.97, 7.788, 8.583], [1.484, 6.271, 8.826], [9.78, 9.644, 10.375], [4.386, 8.223, 7.307], [2.229, 4.265, 15.39], [6.209, 0.022, 7.226], [10.002, 0.572, 9.572], [0.701, 8.116, 7.048], [10.209, 9.089, 5.03], [10.396, 4.595, 9.735], [2.919, 3.393, 11.643], [6.171, 10.5, 5.596], [0.667, 1.459, 7.486], [8.515, 6.396, 9.982], [7.742, 2.245, 11.527], [4.177, 7.382, 9.851], [5.818, 1.536, 5.135], [7.659, 10.104, 5.02], [1.819, 3.884, 7.736], [4.148, 8.184, 5.684], [5.887, 1.155, 8.336], [1.2, 8.951, 5.744], [4.926, 4.071, 5.582], [9.696, 1.158, 8.076], [5.078, 9.391, 5.095], [1.902, 3.073, 12.916], [7.464, 3.848, 11.398], [1.77, 10.483, 5.756], [5.759, 2.565, 7.545], [6.428, 9.935, 16.573], [4.331, 2.506, 22.555], [0.331, 9.509, 20.967], [4.805, 4.65, 14.441], [1.701, 2.586, 17.212], [2.884, 9.452, 18.535], [6.997, 7.755, 21.453], [4.531, 2.774, 16.992], [4.333, 6.004, 22.554], [3.188, 0.756, 22.977], [9.499, 3.078, 17.298], [5.63, 7.754, 22.925], [9.434, 7.527, 19.392], [0.333, 6.008, 20.967], [5.581, 9.508, 20.969], [1.494, 6.16, 17.192], [0.378, 4.255, 22.922], [8.107, 2.505, 21.164], [8.109, 6.006, 21.162], [2.781, 4.312, 17.593], [6.798, 5.537, 17.369], [2.294, 9.2, 16.713], [4.424, 0.234, 17.934], [5.367, 6.113, 18.788], [7.086, 2.902, 17.417], [1.738, 0.587, 19.287], [8.437, 4.256, 22.975], [0.21, 6.156, 18.87], [5.578, 2.507, 20.968], [3.189, 7.756, 22.976], [5.67, 7.41, 15.721], [1.468, 8.024, 19.231], [0.328, 2.504, 20.964], [9.582, 2.504, 22.552], [3.186, 4.256, 22.98], [6.306, 1.901, 15.239], [5.628, 4.255, 22.924], [9.585, 9.505, 22.555], [9.677, 0.796, 18.754], [9.582, 6.004, 22.552], [0.381, 0.757, 22.924], [5.792, 4.208, 16.045], [1.746, 4.256, 21.451], [2.859, 9.507, 21.165], [4.852, 0.784, 15.925], [5.581, 6.005, 20.967], [10.17, 8.811, 16.845], [6.677, 7.616, 19.365], [1.441, 4.316, 19.219], [8.439, 0.758, 22.979], [4.333, 9.506, 22.554], [6.996, 0.756, 21.454], [6.764, 4.269, 19.378], [10.048, 9.324, 18.972], [6.106, 9.467, 18.663], [2.988, 1.466, 15.023], [2.856, 2.507, 21.166], [2.86, 6.005, 21.165], [5.572, 2.618, 18.864], [5.629, 0.757, 22.926], [1.745, 0.755, 21.45], [1.262, 7.744, 15.907], [4.189, 4.189, 19.148], [8.108, 9.506, 21.171], [1.748, 7.756, 21.451], [6.568, 0.837, 19.364], [8.439, 7.753, 22.979], [0.38, 7.757, 22.923], [6.995, 4.256, 21.451], [4.629, 9.659, 14.519], [8.342, 2.403, 15.708], [0.458, 2.25, 18.75], [0.689, 7.876, 13.959], [4.38, 8.087, 18.616], [8.116, 9.321, 18.144], [4.368, 5.49, 17.042], [4.653, 7.854, 14.469], [5.156, 6.792, 12.977], [10.492, 2.419, 14.905], [8.318, 9.387, 16.24], [8.718, 0.362, 15.334], [8.339, 4.465, 17.966], [9.326, 4.48, 19.428], [7.728, 4.17, 15.267], [3.073, 7.27, 14.952], [1.735, 2.73, 14.761], [9.334, 5.775, 17.289], [6.395, 4.379, 12.46]]}, "structure_after_r2SCAN": {"cell_angstrom": [10.5, 10.5, 28.0], "elements": "Si O Si O O Si Si O Si O O O O Si O Si O O O O Si O Si O O Si Si Si O O O O Si O O Si O O O Si O O O Si O Si O O O O O O O Si Si O O O O O O O Si Si Si O Si O O Si O O O Hf O O O Hf Hf O Hf O O O O O O O O O O Hf O O O Hf O O O Hf O O O O O Hf O O O Hf O Hf O Hf Hf O Hf O O O O O Hf Hf O Hf Hf O O O Hf O Hf Hf O O Hf O O O Hf O Hf Hf O O O O Mo O O Mo O Mo O O O Mo O O", "tags": "0000110001101111111110100001111010101101010011010100110011100000000011001221112122121221222111111121221122212212212212111222111122122112212221111111111111111111", "positions_angstrom": [[4.75, 7.036, 8.367], [2.42, 5.132, 5.621], [0.911, 1.338, 5.886], [9.968, 1.146, 5.117], [8.293, 9.964, 11.005], [7.4, 5.677, 9.031], [4.015, 5.354, 5.999], [6.361, 6.863, 8.577], [9.177, 10.267, 5.55], [10.101, 8.384, 9.324], [5.88, 0.468, 11.488], [8.077, 5.046, 7.72], [3.876, 4.631, 11.871], [4.421, 0.662, 10.807], [6.938, 4.357, 9.914], [0.778, 7.851, 12.272], [2.189, 3.879, 10.249], [0.063, 6.548, 11.603], [4.57, 0.851, 9.2], [2.106, 8.75, 9.232], [1.372, 4.65, 9.104], [4.184, 5.686, 7.608], [3.079, 8.405, 10.479], [8.884, 2.545, 7.832], [4.571, 6.675, 5.211], [6.017, 2.934, 5.974], [1.333, 4.062, 6.215], [7.347, 0.782, 10.877], [2.328, 7.723, 11.742], [8.897, 4.523, 11.768], [3.64, 9.79, 11.074], [9.097, 10.41, 7.19], [5.088, 5.091, 12.81], [2.568, 8.235, 5.23], [3.7, 1.978, 11.379], [8.727, 3.839, 6.859], [0.185, 9.253, 11.652], [7.169, 1.104, 9.304], [7.56, 3.459, 5.77], [9.624, 5.558, 10.774], [10.188, 4.301, 6.222], [8.107, 7.988, 14.946], [1.618, 2.688, 5.38], [0.97, 7.788, 8.583], [1.491, 6.273, 8.827], [9.777, 9.631, 10.35], [4.386, 8.223, 7.307], [2.286, 4.205, 15.239], [6.209, 0.022, 7.226], [10.0, 0.565, 9.566], [0.701, 8.116, 7.048], [10.209, 9.089, 5.03], [10.345, 4.606, 9.649], [2.911, 3.373, 11.593], [6.171, 10.5, 5.596], [0.667, 1.459, 7.486], [8.483, 6.403, 9.988], [7.815, 2.209, 11.508], [4.179, 7.386, 9.842], [5.818, 1.536, 5.135], [7.659, 10.104, 5.02], [1.819, 3.884, 7.736], [4.148, 8.184, 5.684], [5.887, 1.155, 8.336], [1.2, 8.951, 5.744], [4.926, 4.071, 5.582], [9.696, 1.158, 8.076], [5.078, 9.391, 5.095], [1.926, 3.047, 12.859], [7.509, 3.804, 11.359], [1.77, 10.483, 5.756], [5.759, 2.565, 7.545], [6.487, 9.848, 16.337], [4.388, 2.39, 22.318], [0.388, 9.393, 20.73], [4.791, 4.637, 14.298], [1.716, 2.474, 16.928], [2.943, 9.348, 18.331], [7.054, 7.64, 21.216], [4.565, 2.672, 16.785], [4.39, 5.888, 22.317], [3.245, 0.64, 22.74], [9.531, 2.916, 17.081], [5.687, 7.638, 22.688], [9.487, 7.398, 19.157], [0.39, 5.892, 20.73], [5.638, 9.392, 20.732], [1.563, 6.067, 17.018], [0.435, 4.14, 22.685], [8.164, 2.39, 20.927], [8.166, 5.89, 20.925], [2.847, 4.198, 17.38], [6.866, 5.392, 17.136], [2.343, 9.12, 16.518], [4.483, 0.138, 17.712], [5.44, 5.995, 18.564], [7.143, 2.768, 17.198], [1.802, 0.504, 19.05], [8.494, 4.14, 22.738], [0.247, 6.019, 18.645], [5.635, 2.391, 20.731], [3.246, 7.641, 22.739], [5.658, 7.356, 15.599], [1.516, 7.929, 18.998], [0.385, 2.389, 20.727], [9.639, 2.389, 22.314], [3.243, 4.14, 22.743], [6.321, 1.834, 15.012], [5.685, 4.139, 22.687], [9.642, 9.389, 22.318], [9.712, 0.691, 18.606], [9.639, 5.889, 22.315], [0.438, 0.641, 22.687], [5.852, 4.081, 15.817], [1.803, 4.14, 21.214], [2.916, 9.391, 20.928], [4.89, 0.69, 15.708], [5.638, 5.889, 20.73], [10.2, 8.741, 16.617], [6.733, 7.5, 19.12], [1.49, 4.174, 18.983], [8.496, 0.642, 22.742], [4.39, 9.39, 22.317], [7.053, 0.64, 21.216], [6.832, 4.149, 19.14], [10.075, 9.205, 18.751], [6.161, 9.359, 18.418], [3.029, 1.364, 14.836], [2.913, 2.391, 20.929], [2.917, 5.889, 20.928], [5.625, 2.491, 18.633], [5.686, 0.642, 22.689], [1.802, 0.639, 21.213], [1.312, 7.648, 15.752], [4.244, 4.072, 18.95], [8.165, 9.39, 20.934], [1.804, 7.64, 21.214], [6.62, 0.72, 19.129], [8.496, 7.637, 22.742], [0.437, 7.641, 22.686], [7.052, 4.14, 21.214], [4.668, 9.573, 14.303], [8.397, 2.291, 15.457], [0.484, 2.138, 18.522], [0.651, 7.819, 13.868], [4.428, 7.981, 18.401], [8.162, 9.212, 17.901], [4.428, 5.374, 16.847], [4.681, 7.774, 14.303], [5.232, 6.744, 12.811], [10.5, 2.318, 14.728], [8.365, 9.273, 15.993], [8.719, 0.239, 15.059], [8.392, 4.325, 17.74], [9.376, 4.322, 19.216], [7.793, 4.058, 15.06], [3.085, 7.196, 14.747], [1.758, 2.635, 14.704], [9.409, 5.619, 17.053], [6.406, 4.29, 12.399]]}, "run_times": ["melt and quench of 2 cells with the learned potential PET-MAD, 64 runs (160 atoms): 2,015 to 5,347 s each on 4 vCPUs (AMD EPYC, Intel Xeon).", "r²SCAN relaxation, 128 runs (160 atoms): 120 to 696 s each on 16 vCPUs (AMD EPYC, Intel Xeon).", "HSE06 single point, 4 runs (160 atoms): 704 to 788 s each on 16 vCPUs (AMD EPYC, Intel Xeon)."]}